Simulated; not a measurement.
{"film": "amorphous Ga–Zn oxide (Ga:Zn = 2:1)", "defect": "an oxygen vacancy", "method": "Plane-wave PAW DFT in VASP 6.6.1, with the potentials In_d, Ga_d_GW, Zn, O and H, at 450 eV, in a periodic amorphous cell of about 72 metal atoms, made self-consistent at the one k-point (¼, ¼, ¼). Each run begins with a rough one in PBEsol, which in a charged cell gives a BRMIX warning, as it starts from neutral atoms. Every run is a single point at a structure that r²SCAN relaxed in our DFT code, in a cell that a learned potential had quenched. A defect's structure is a minimum from a search about one site. It needn't be the lowest there, nor its charge the stable one. The cell has one defect for about 100 O, and a uniform background cancels any charge. Its O are matched to the perfect film's by the least movement, which also names any vacant site, and a distance from the defect is from the nearest of that site and its H. r²SCAN and LAK are meta-GGAs, and HSE06 is a screened hybrid. A hyperfine coupling, as ESR or ENDOR sees it, is between the cell's one unpaired electron and a nucleus, with the atoms at rest, scalar relativity and no spin–orbit coupling. It has an isotropic (Fermi contact) part and a dipolar one, and its principal values include both. The core's polarisation is included for O, and left out for the metals. The nuclear g-factors are 5.586 for ¹H, −0.758 for ¹⁷O, 1.231 for ¹¹⁵In, 1.344 for ⁶⁹Ga and 0.350 for ⁶⁷Zn, from PySCF's table. An atom's spin is that within its own sphere, so the atoms' spins add up to less than one, and H's small sphere holds only about 37% of a neutral H atom's. The spread is the share of the atoms over which the spin lies, by the participation ratio of their spins' sizes. The pattern's standard deviation is that in field of all the ESR lines together, resolved splittings included, from the couplings of all the cell's In, Ga and H, taken as those isotopes, over all directions, at a g of 2 and in a much greater field. It isn't one line's width, and where one nucleus gives most of it, ESR may see separate lines. In, Ga and Zn count as bonded to O within 2.65, 2.35 and 2.5 Å, and to H within 2.45, 2.2 and 2.25, and H to O within 1.3.", "film's_making": "The film is modelled by 8 cubic, periodic and stoichiometric cells of 168 atoms, with no surface and no hydrogen of their own. A learned potential cooled each from a melt, at 10 K/ps from 1,900 to 700 K, at no pressure. r²SCAN relaxed the cells to zero pressure, though a cube keeps a shear stress of about 1 GPa, and aged them: it put a vacancy (neutral, and +2) or a proton at each O, or a hydride beside each metal atom, relaxed, undid that and relaxed again, and kept any form that was over 0.04 eV lower with no O–O or metal–metal bond. A wider search can still find lower ones. A sputtered or ALD film isn't made so, and its structure may differ.", "known_errors": "Such a form is almost never the stable one, and many sites have none. Of about 2,100, 99% lay over the mean of the two neighbouring charges in HSE06, and a neutral H atom by 1.7 to 3.2 eV. In eight small radicals in r²SCAN, each element's largest principal values were on average within 3% of those of PySCF with all electrons. In another, whose spin lies in a p orbital of O, r²SCAN's isotropic part there was 50% too large, and HSE06's 4%. At a Zn with spin in its d shell, the core's term that is left out can exceed the isotropic coupling. In six defects' cells in r²SCAN, four k-points moved the largest isotropic coupling by at most 3%, though in three the gap closed, so a larger cell, which wasn't tried, might not hold the electron so. LAK's and HSE06's values are at r²SCAN's structure, and would differ at their own. No second code has repeated a film.", "lab_check": "Against the largest principal values at ten nuclei, of interstitial Zn in ZnSe, H in CaF₂, muonium in MgO and the radicals ZnH, GaO and InO, HSE06's median miss was 5%, with eight within 30%, which passes our bars of 15% and three quarters. r²SCAN's was 5%, and LAK's 6%. But the only Ga and In among them, in GaO and InO, were 46 and 68% too small in HSE06, 30 and 44% in r²SCAN, and 10 and 12% in LAK. We found no measured coupling of a vacancy, or in a film.", "series": "Hyperfine couplings: oxygen vacancies in amorphous Ga–Zn oxide (Ga:Zn = 2:1)", "cell": {"name": "cell 3, site 167, from a later search", "atoms_with_no_defect": "Ga48 Zn24 O96", "side_Å": 12.69, "film's_density_g/cm³": 5.08}, "charge": "+1", "metals_about_the_vacant_site_in_the_perfect_film": "Ga3", "atoms_within_4_Å_of_the_defect_or_described_below,_by_their_numbers_in_this_cell,_xyz_in_Å": "the vacant site: 0.00 0.00 0.00; Ga 14: -0.92 1.31 -0.33; O 74: 0.27 1.09 1.21; Ga 1: 0.53 -0.75 1.53; Ga 26: 0.89 -0.87 -1.41; O 99: 0.79 -2.07 0.11; O 162: -1.77 0.52 -1.83; O 120: -0.05 2.56 -1.41; O 133: 2.82 -0.54 -0.86; O 97: 1.01 0.27 -2.91; O 150: -0.81 -1.36 2.66; O 127: -2.31 2.21 0.47; O 155: -0.16 -2.05 -2.51; O 116: 2.15 -1.23 2.20; Ga 45: 1.10 2.79 1.46; Zn 68: -0.46 1.55 -3.05; O 126: -3.50 -0.15 0.45; Zn 62: 3.61 0.83 0.23; Ga 18: -3.53 0.29 -1.37; O 102: 2.70 2.68 0.55; Ga 43: 2.27 -3.14 0.67", "about_this_form": ["In r²SCAN this form's highest filled level lies over the conduction edge or within 0.6 eV of it, so in a larger cell the band may take its electrons."], "electrons": "one more than O²⁻, OH⁻, H⁻ and H₂ need", "spin's_spread": {"r²SCAN": 0.062, "LAK": 0.06, "HSE06": 0.052}, "atom_with_the_most_spin_in_its_sphere": {"r²SCAN": "Ga 26", "LAK": "Ga 26", "HSE06": "Ga 26"}, "nuclei,_which_are_any_H_and_the_atoms_with_the_most_spin_or_contact_density": [{"nucleus": "⁶⁹Ga of atom 26", "neighbours": "O at 1.89, 1.92, 1.94 and 2.03 Å; nearest metal Ga at 2.96 Å", "from_the_defect_Å": 1.88, "in_the_perfect_film": "O at 1.89, 1.89, 1.91, 1.99 and 2.03 Å; nearest metal Zn at 2.97 Å", "moved_from_there_Å": 0.12, "spin_in_s,_p_and_d": {"r²SCAN": "0.070 0.059 0.015", "LAK": "0.069 0.060 0.015", "HSE06": "0.076 0.064 0.017"}, "isotropic_coupling_MHz": {"r²SCAN": 1369, "LAK": 1364, "HSE06": 1469}, "principal_values_MHz": {"r²SCAN": [1326, 1330, 1452], "LAK": [1316, 1319, 1457], "HSE06": [1422, 1425, 1559]}}, {"nucleus": "¹⁷O of atom 74", "neighbours_(and_how_many_O_each_metal_has)": "Ga at 1.89 Å (4 O), Ga at 1.91 Å (4 O), Ga at 1.96 Å (4 O)", "from_the_defect_Å": 1.65, "in_the_perfect_film": "Ga at 1.85 Å (4 O), Ga at 1.85 Å (4 O), Zn at 1.98 Å (4 O)", "moved_from_there_Å": 1.31, "spin_in_s,_p_and_d": {"r²SCAN": "0.015 0.043 0.000", "LAK": "0.015 0.048 0.000", "HSE06": "0.017 0.042 0.000"}, "isotropic_coupling_MHz": {"r²SCAN": -145, "LAK": -145, "HSE06": -156}, "principal_values_MHz": {"r²SCAN": [-135, -136, -163], "LAK": [-136, -137, -163], "HSE06": [-146, -147, -176]}}, {"nucleus": "¹⁷O of atom 99", "neighbours_(and_how_many_O_each_metal_has)": "Ga at 1.91 Å (4 O), Ga at 1.94 Å (4 O), Ga at 1.96 Å (4 O)", "from_the_defect_Å": 2.22, "in_the_perfect_film": "Ga at 1.82 Å (4 O), Ga at 1.89 Å (5 O), Zn at 2.09 Å (4 O)", "moved_from_there_Å": 0.88, "spin_in_s,_p_and_d": {"r²SCAN": "0.013 0.044 0.000", "LAK": "0.013 0.047 0.000", "HSE06": "0.014 0.045 0.000"}, "isotropic_coupling_MHz": {"r²SCAN": -121, "LAK": -120, "HSE06": -129}, "principal_values_MHz": {"r²SCAN": [-112, -112, -139], "LAK": [-111, -112, -138], "HSE06": [-119, -119, -149]}}, {"nucleus": "⁶⁹Ga of atom 14", "neighbours": "O at 1.83, 1.87, 1.89 and 1.96 Å; nearest metal Zn at 2.76 Å", "from_the_defect_Å": 1.63, "in_the_perfect_film": "O at 1.82, 1.84, 1.86 and 1.86 Å; nearest metal Zn at 2.72 Å", "moved_from_there_Å": 0.35, "spin_in_s,_p_and_d": {"r²SCAN": "0.024 0.024 0.008", "LAK": "0.023 0.023 0.008", "HSE06": "0.025 0.026 0.010"}, "isotropic_coupling_MHz": {"r²SCAN": 467, "LAK": 462, "HSE06": 483}, "principal_values_MHz": {"r²SCAN": [447, 450, 504], "LAK": [439, 442, 504], "HSE06": [461, 464, 523]}}, {"nucleus": "⁶⁹Ga of atom 43", "neighbours": "O at 1.85, 1.88, 1.91 and 1.97 Å; nearest metal Ga at 3.08 Å", "from_the_defect_Å": 3.93, "in_the_perfect_film": "O at 1.82, 1.84, 1.87 and 1.92 Å; nearest metal Ga at 3.15 Å", "moved_from_there_Å": 0.34, "spin_in_s,_p_and_d": {"r²SCAN": "0.012 0.006 0.000", "LAK": "0.011 0.006 0.000", "HSE06": "0.011 0.006 0.000"}, "isotropic_coupling_MHz": {"r²SCAN": 240, "LAK": 219, "HSE06": 219}, "principal_values_MHz": {"r²SCAN": [236, 237, 248], "LAK": [214, 215, 227], "HSE06": [215, 216, 228]}}, {"nucleus": "⁶⁹Ga of atom 1", "neighbours": "O at 1.82, 1.85, 1.89 and 1.96 Å; nearest metal Zn at 2.87 Å", "from_the_defect_Å": 1.78, "in_the_perfect_film": "O at 1.82, 1.83, 1.85 and 1.86 Å; nearest metal Zn at 2.93 Å", "moved_from_there_Å": 0.51, "spin_in_s,_p_and_d": {"r²SCAN": "0.008 0.001 0.001", "LAK": "0.006 0.000 0.001", "HSE06": "0.008 0.002 0.002"}, "isotropic_coupling_MHz": {"r²SCAN": 169, "LAK": 138, "HSE06": 163}, "principal_values_MHz": {"r²SCAN": [165, 166, 176], "LAK": [134, 135, 145], "HSE06": [158, 159, 171]}}], "ESR_pattern's_standard_deviation_mT": {"whole": {"r²SCAN": 59.7, "LAK": 59.0, "HSE06": 63.3}, "without_the_nucleus_that_adds_most": {"r²SCAN": 23.8, "LAK": 22.6, "HSE06": 23.5}}, "run_times": ["r²SCAN single point with spin, and hyperfine couplings, in VASP (167 atoms): 1,192 s on 16 vCPUs (Intel Xeon).", "LAK single point with spin, and hyperfine couplings, in VASP (167 atoms): 1,467 s on 16 vCPUs (Intel Xeon).", "HSE06 single point with spin, and hyperfine couplings, in VASP (167 atoms): 3,841 s on 32 vCPUs (Intel Xeon)."]}